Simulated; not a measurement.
{"formula": "Cs4Zn3F10", "space_group": "Cmce", "property": "orbital make-up of the electronic states", "method": {"name": "r²SCAN, with Löwdin's projections of the states", "program": "our DFT code", "known_error": "In our tests on 61 crystals, our DFT code and VASP agreed within 0.05 eV on a centre and 1 point on a share nine times in ten, but another choice of orbitals often changes a share by 10 to 60% of itself, and typically moves a centre by 0.1 eV, or by 0.3 for an early metal's d and 0.7 for a metal's p."}, "notes": ["Our DFT code projects the states on free atoms' orbitals, made orthogonal by Löwdin's method, and our own script averages over energy, so counts and shares are approximate.", "A shell's centre is the mean energy of the middle 80% of its filled states, over all its element's atoms, and its marks are the means around their 10% and 90% points. Its count includes its share of the bonds, so a formally empty shell has one too.", "What a shell has below the lowest energy that is counted, as in the 2s bands of N, O and F, is left out, so its count can be short.", "In our tests against measurement (in arXiv:1505.05245 and arXiv:2007.11150), r²SCAN put the d states of Zn and Cd 1.6 to 3.2 eV too high.", "Energies are from the valence-band top, and states are counted down to −12 eV, or −17 for Cs 5p and Zn 3d. A shell may have gaps between its marks, so its centre is a mean and needn't be a level. Weight in a distant band can pull a mark far out, and the centre too.", "The shares of the highest filled and the lowest empty state are means over any states that are degenerate with them. Those within 0.3 eV can differ, since a flatter band nearby can outweigh that state.", "The empty d shell of Cs isn't projected on, so the other atoms' shares take in part of that weight.", "These states are calculated without spin–orbit coupling, which would split Cs 5p.", "The remaining notes are on the crystal's structure and ground state.", "The gap of a halide in r²SCAN is typically 25 to 35% too narrow, by our tests."], "caution": "Some of these results are doubtful; see the notes after them.", "values": {"filled_shells": {"Cs 5p": {"electrons_per_atom": 5.9, "centre_eV": -5.32, "lower_mark_eV": -5.7, "upper_mark_eV": -3.9}, "Zn 3d": {"electrons_per_atom": 10.0, "centre_eV": -2.89, "lower_mark_eV": -4.2, "upper_mark_eV": -0.6}, "F 2p": {"electrons_per_atom": 5.8, "centre_eV": -1.94, "lower_mark_eV": -4.3, "upper_mark_eV": -0.5}}, "shares_within_0.3_eV_of_the_valence_band_top_percent": {"F 2p": 63, "Zn 3d": 35, "the rest": 2}, "shares_within_0.3_eV_of_the_conduction_band_bottom_percent": {"F 2p": 6, "the rest": 94}, "shares_of_the_highest_filled_state_percent": {"F 2p": 64, "Zn 3d": 34, "the rest": 2}, "shares_of_the_lowest_empty_state_percent": {"F 2p": 5, "the rest": 95}}, "structure": {"cell": {"a": 6.199, "b": 14.524, "c": 13.796}, "sites": [["Cs", "8f", 0, 0.0446, 0.3612], ["Cs", "8f", 0, 0.2442, 0.1091], ["Zn", "4a", 0, 0, 0], ["Zn", "8f", 0, 0.1208, 0.8444], ["F", "8e", 0.25, 0.3873, 0.25], ["F", "8f", 0, 0.0247, 0.145], ["F", "8f", 0, 0.2467, 0.352], ["F", "16g", 0.2143, 0.0995, 0.9626]], "relaxed_in": "r²SCAN", "starting_structure": "a measured one from the Crystallography Open Database"}, "ground_state": {"method": "r²SCAN", "program": "our DFT code", "energy_above_hull_meV_per_atom": 0, "magnetic_order": "none"}, "notes_on_the_results": {"notes": ["The highest energy at which Cs 5p holds most of the states is −4.97 eV, and the next band begins 0.20 eV above that.", "The rest of the states lies in shells that aren't named, such as most elements' outer s, or in no orbital, as between the atoms. At the conduction-band bottom it is so large that the named shells are a poor description. Most metals' empty p shells aren't projected on, so their neighbours' counts and shares take in part of that weight."]}, "run_times": {"this_property": ["Our DFT code, r²SCAN single point with density of states (34 atoms, 75 k-points, 400-point k-mesh for the density of states): 1.9 min on 16 vCPUs (AMD EPYC)."]}}